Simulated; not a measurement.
{"fragment": "H", "formula": "H", "covered_by": "Cl*, 14 in the cell, or 10.3 a nm²", "face": "C54-TiSi₂(111)", "about": "Part of a network of reactions for the thermal atomic layer deposition of TiSi2 on itself. The slab was cut from the crystal at rev-vdW-DF2's lattice (a = 4.805, b = 8.267, c = 8.541 Å), and is 6.9 Å thick, with its lowest 42% of atoms held and Si outermost. In rev-vdW-DF2 it had the lowest surface energy of 26 endings of 9 low-index faces that aren't polar, each in its smallest cell, at chemical potentials midway between those of the film's equilibria with its two neighbouring solids. In rev-vdW-DF2's tests of this slab with Cl, CO and an adatom, a finer k-mesh than the energies' moved an energy of adsorption by up to 0.01 eV (1.1%), a wider cell (where the site was the same) by 0.006 eV (0.5%), and more held layers by 0.04 eV (3.5%), where the percentages are of those energies' mean size. The film is taken to be this form of the crystal, though it may grow in another, or be amorphous.", "method": "Plane-wave PAW DFT in our DFT code. rev-vdW-DF2 made the structures and vibrations, from starts that learned potentials proposed, and r²SCAN+rVV10, optB88-vdW and RPBE are single points on those structures. optB88-vdW is close kin to rev-vdW-DF2, so their agreement shows little. RPBE has no dispersion, so it binds large fragments too weakly, to the slab and to each other. A star marks what is adsorbed. Energies are electronic, with no zero-point energy unless they say so. PET-MAD ran with D3 dispersion. The slab is Ti24Si48, with its lowest 30 atoms held, in a cell of 1.36 nm² by 22.5 Å, with a dipole correction. Its k-mesh is 2×2 shifted for structures and 3×3 for energies, which are extrapolated from a Gaussian smearing of 0.2 eV. Each energy had a search for lower electronic states. rev-vdW-DF2's also tested for a magnet, and the other methods have spin only where it found one. In a bond or a structure the slab's atoms are marked (s) and the layer's (l), and z is from the slab's highest atom under the layer alone. Atoms count as bonded within 1.22 times the sum of their covalent radii plus 0.1 Å, and hollows of different stacking aren't told apart. Wavenumbers are with the slab held still, so by the reduced mass the stretch of a bond to one of its atoms is too low, by up to about half where that atom is much the lighter. The layer is held still too, so the stretch of a heavy atom's bond to one of its light atoms can be several times too low. The layer's copies are spectators, and whatever the equation names is added to them. Every structure has that same count, which stay whole on the slab but are arranged anew, and its energy is taken against the layer alone, as its own search arranged it, which needn't be the lowest way. What is added can squeeze the spectators into the rest of a small cell, which can cost more than on a wide face at this coverage. Only a metal atom that is added, bare or in a complex, may bond to spectators, and not if one of its ligands is their like. Any other bond to one counts as another species, and so as another step. Whether such a layer would form, or last at a process's temperature, isn't tested here.", "the_layer_alone_in_rev-vdW-DF2": {"copies_by_their_bonds": {"Cl to 1 Si and 1 Ti": 6, "Cl to 1 Si": 6, "Cl to 1 Si and 2 Ti": 2}, "it_rebuilds_the_face": "It moves atoms of the slab by up to about 1.6 Å."}, "known_errors": ["Against 9 binding energies of H, O and small molecules on Ru, Rh and Ir, derived from measurements, the mean absolute error was 0.33 eV (29% of the mean size) in rev-vdW-DF2, 0.49 (43%) in r²SCAN+rVV10, 0.33 (29%) in optB88-vdW and 0.29 (25%) in RPBE. In rev-vdW-DF2, all of them were too strong. RPBE's error is mostly that of NH₃ and two alkanes, which it binds too weakly or not at all. In rev-vdW-DF2, 7 differences between them of over 0.2 eV (0.61 on average) were 25% off, and 100% had the right sign. So rev-vdW-DF2 missed our pass mark (0.2 eV and 25%, with differences under 50% off and 85% right in sign). Trends between faces are barely tested. No measured case had a halogen, a precursor or a large ligand, or was on Mo or a compound.", "That check is of clean faces. Among spectators only two values were checked, water's binding among O on Ru and CO's barrier to burning among O on Rh (with 0.44 of a layer, against the measured 0.5), and the mean absolute error was 0.18 eV (20% of the mean size) in rev-vdW-DF2, 0.33 (37%) in r²SCAN+rVV10, 0.18 (21%) in optB88-vdW and 0.27 (30%) in RPBE. These are too few for a pass.", "A lower arrangement may exist. A fragment that is no step's reactant has seldom had such a start.", "Of 161 random states and tops on covered faces, a search twice as long from another seed found one lower by over 0.1 eV for 29 (18%), by 1.12 eV at most, and only a higher one for 25. It found one for 1 of the 2 that had none.", "In 14 random cases with no spin in the narrower cells, VASP's r²SCAN+rVV10 gave the saddles' heights over their two ends within 0.008 eV of this program's on average (1.0% of their mean size), and 0.04 eV at worst."], "search": "The learned potential PET-MAD relaxed 68 starts, and then 32 changes to the lowest. Some were set aside, as one of the slab's atoms left its site (9 starts); a spectator rose out of contact with the slab (7 starts); it bonded to a spectator (2 starts). Another learned potential relaxed the lowest again. DFT relaxed 4 of the proposed structures.", "reaction": "0.5 H2(g) → H*", "its_energy_eV": {"covered": {"rev-vdW-DF2": -0.26, "r²SCAN+rVV10": -0.36, "optB88-vdW": -0.24, "RPBE": -0.1, "range": "0.26 eV, 108% of their mean size (0.12 eV without RPBE)", "signs": "agree"}, "clean": {"rev-vdW-DF2": -0.26, "r²SCAN+rVV10": -0.31, "optB88-vdW": -0.25, "RPBE": -0.13}}, "rise_from_the_clean_face_eV": {"rev-vdW-DF2": 0.0, "r²SCAN+rVV10": -0.05, "optB88-vdW": 0.0, "RPBE": 0.02, "range": "0.07 eV, of values near zero (0.05 eV without RPBE)", "signs": "too near zero to tell"}, "in_rev-vdW-DF2": {"bonded": "H to 2 Si", "bonded_on_the_clean_face": "H to 1 Si and 1 Ti", "bonds_to_the_slab_Å": {"H1–Si(s)": [1.6, 1.88]}, "bader_charge_e": -0.61, "work_function_eV": {"the_layer_alone": 5.44, "with_it": 5.45}, "wavenumbers_cm-1": "625 817 1548", "to_the_nearest_spectators_Å": ["H1–Cl(l) 2.83", "H1–Cl(l) 2.85", "H1–Cl(l) 2.89"], "structure_Å": "H1 0.00 0.00 -0.11; Si(s) -1.03 0.04 -1.69; Si(s) 0.83 1.37 -0.18; Cl(l) -1.76 -2.22 -0.08; Cl(l) -2.26 1.38 0.93; Cl(l) 1.01 1.86 1.85"}, "doubts": ["Some of these results are doubtful; see the notes after them."], "notes_on_the_results": {"doubts": ["H*, with the layer, moves an atom of the slab by about 2.08 Å, so it doesn't simply lie on the face as that was cut.", "In rev-vdW-DF2 1 of 4 starts of H* didn't stay as they were. The lowest of those moved an atom of the surface by 2.3 Å, 0.01 eV below the given state, which may be short-lived."]}, "run_times": ["a search for a fragment's layers with the learned potential PET-MAD (96 atoms): 2,036 s on 16 vCPUs (AMD EPYC).", "anneals by molecular dynamics, and relaxations with a learned potential, and not DFT (86 atoms): 77 s on one shared H100.", "relaxations with a learned potential, and not DFT, 2 runs (86 to 87 atoms): 2 s each on one shared H100.", "rev-vdW-DF2 relaxation of a slab in our DFT code, 9 runs (86 to 87 atoms): 59 to 313 s each on 16 vCPUs (AMD EPYC, Intel Xeon).", "rev-vdW-DF2 single point on a slab in our DFT code, with a search for lower electronic states, 5 runs (86 to 87 atoms): 40 to 231 s each on 16 vCPUs (AMD EPYC, Intel Xeon).", "a search for a fragment's poses with the learned potential PET-MAD (73 atoms): 61 s on 16 vCPUs (AMD EPYC).", "a search for a fragment's poses among spectators with the learned potential PET-MAD (87 atoms): 584 s on 16 vCPUs (AMD EPYC).", "r²SCAN+rVV10 single point on a slab in our DFT code, with a search for lower electronic states, 3 runs (86 to 87 atoms): 168 to 433 s each on 16 vCPUs (AMD EPYC, Intel Xeon).", "optB88-vdW single point on a slab in our DFT code, with a search for lower electronic states, 3 runs (86 to 87 atoms): 46 to 68 s each on 16 vCPUs (AMD EPYC, Intel Xeon).", "RPBE single point on a slab in our DFT code, with a search for lower electronic states, 3 runs (86 to 87 atoms): 24 to 31 s each on 16 vCPUs (AMD EPYC).", "rev-vdW-DF2 force constants of an adsorbate by finite differences in our DFT code (87 atoms): 105 s on 16 vCPUs (Intel Xeon)."]}